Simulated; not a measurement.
{"formula": "Li3Ag(NO3)4", "space_group": "R32", "property": "refractive index and optical absorption", "method": {"name": "r²SCAN by independent particles, moved to HSE06's gap, without excitons, local fields, phonons or spin–orbit coupling", "program": "dft", "known_error": "In our tests on 54 crystals with direct gaps over 1.2 eV, it missed the refractive index measured below the gap by 3% on average, while Abbe numbers were about a quarter too high, and absorption near the edge was often only half the measured."}, "notes": ["Local fields, which are strong in a molecule or a molecular ion, would lower the index most along its bonds, and can halve the birefringence.", "Coordinates of k are in the reciprocal axes of the conventional cell.", "The remaining notes are on the crystal's structure and ground state.", "r²SCAN puts Cu's and Ag's filled d levels too high, so such a compound's gap is typically 0.8 to 1.5 eV too narrow, and can close."], "caution": "Some of these results are doubtful; see the notes after them.", "structure": {"cell": {"a": 9.645, "c": 7.784}, "sites": [["Li", "9d", 0.5349, 0, 0], ["Ag", "3a", 0, 0, 0], ["N", "3b", 0, 0, 0.5], ["N", "9e", 0.4622, 0, 0.5], ["O", "9e", 0.5917, 0, 0.5], ["O", "9e", 0.8703, 0, 0.5], ["O", "18f", -0.0003, 0.2046, 0.8146]], "relaxed_in": "r²SCAN", "starting_structure": "a calculated one from the Alexandria database"}, "values": {"refractive_index_at_long_wavelengths": 1.72, "electronic_permittivity": 2.96, "refractive_index_at_589_nm": 1.75, "refractive_index_at_589_nm_by_polarisation": {"across c": 1.87, "along c": 1.48}, "birefringence_at_long_wavelengths": 0.36, "birefringence_at_589_nm": 0.392, "abbe_number": 29, "onset_of_direct_absorption_at_1_per_μm_eV": 4.31, "onset_above_band_gap_eV": 0.21, "onset_of_direct_absorption_at_10_per_μm_eV": 4.86, "direct_absorption_at_589_nm_per_μm": 0, "efficiency_of_an_ideal_solar_cell_0.5_μm_thick_by_direct_absorption_percent": 0.0}, "ground_state": {"method": "r²SCAN", "program": "dft", "energy_above_hull_meV_per_atom": 10, "magnetic_order": "none"}, "notes_on_the_results": {"notes": ["Every transition is moved up by 1.42 eV, which makes the least direct gap 4.13 eV, as in HSE06. The band gap in HSE06 is 4.10 eV, and without phonons nothing is absorbed between the two.", "The transition across r²SCAN's least direct gap, at a point near k = (0, 1, 0.29), is weak: its Kane energy 2|p|²/m is 0.02 eV, as a mean over polarisations (0.03 across c and 0.00 along c). No transition at that point up to 3.0 eV higher has a mean Kane energy of 1 eV.", "Some polarisation reaches 1 per μm at 4.24 eV, and at 4.70 eV all of them do, a spread of 0.46 eV. By axis, it is first reached at 4.24 eV across c and 4.70 eV along c.", "Up to 11 eV, the mean ε₂, smoothed by 0.1 eV, has peaks of 2.2 at 5.0 eV, 1.1 at 5.7 eV, 3.9 at 7.0 eV and 1.0 at 10.3 eV.", "Spin–orbit coupling, which is left out, narrows the band gap by 0.08 eV, and may move the onsets by as much.", "The onsets share the error of HSE06's gap. In our tests on crystals other than halides to which it gave 4 to 6 eV, HSE06 missed 14 measured band gaps by 0.4 eV on average, nearly always too narrow, and 28 edges of absorption by as much, either way."]}, "run_times": {"this_property": ["HSE06 single point with band energies (20 atoms, 54 k-points, bands at 4 k-points): 41 s on 16 vCPUs (Intel Xeon).", "r²SCAN single point with independent-particle optics (20 atoms, 100 k-points, 111 bands, k·p interpolation between the k-points): 53 s on 4 vCPUs (Intel Xeon).", "r²SCAN single point with independent-particle optics (20 atoms, 100 k-points, 1 k-point for the optics, 29 empty bands): 23 s on 4 vCPUs (Intel Xeon).", "Together these used 16 vCPU-minutes."]}}